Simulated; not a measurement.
{"formula": "CdSnAs2", "space_group": "I-42d", "property": "point defect", "of": {"defect": "As vacancy"}, "method": {"name": "HSE06 supercell at one k-point, with the atoms relaxed from where r²SCAN+rVV10 left them after a search in PBEsol, and corrected for its size, with r²SCAN+rVV10's changes of energy in a larger supercell of 96 atoms", "program": "VASP 6.6.1, with our DFT code for the band gap and the permittivities, and pydefect 0.10.1 for the correction", "known_error": "Seven anion vacancies' levels were 0.5 eV from measured ones on average; those tests had no larger supercell, no relaxation in the hybrid and no host whose gap r²SCAN closes."}, "notes": ["A shallow level's depth isn't the hybrid's own, since the model takes its mass and permittivity from the study in r²SCAN.", "The values leave out spin–orbit coupling."], "caution": "Some of these results are doubtful; see the notes after them.", "structure": {"cell": {"a": 6.116, "c": 11.964}, "sites": [["Cd", "4a", 0, 0, 0], ["Sn", "4b", 0, 0, 0.5], ["As", "8d", 0.2541, 0.25, 0.125]], "relaxed_in": "r²SCAN+rVV10", "starting_structure": "a calculated one from the Materials Project"}, "values": {"host_band_gap_eV": 0.28, "stable_charges": [1, 0], "transition_levels": [{"charges": "+1/0", "above_valence_band_eV": 0.28, "below_conduction_band_eV": 0.0, "kind": "shallow donor"}]}, "ground_state": {"method": "r²SCAN+rVV10", "program": "our DFT code", "energy_above_hull_meV_per_atom": 0, "magnetic_order": "none"}, "notes_on_the_results": {"notes": ["Charges from +3 to −1 were calculated, in a supercell of 48 atoms whose images lie 11.4 Å apart. There, at one mean-value k-point, away from Γ, VASP relaxed 13 defect structures with PBEsol, and then, with r²SCAN+rVV10, the best at each charge that the defect held. A relaxation stops, often at its first step in the second functional, once it is predicted to gain under 4 meV more in the first or 8 meV in the second, and that gain is counted. One that runs out of steps may have up to 50 meV left. The size correction (after Kumagai and Oba) uses a static permittivity of 15.5 to 17.0 by axis, from our DFT code's perturbation theory with r²SCAN. That functional gives this crystal next to no gap, so the permittivity is a rough one, from a coarse k-mesh that avoids the points of high symmetry.", "VASP then relaxed the perfect cell and three of the defect's structures in HSE06, on the same lattice but without dispersion forces. The perfect cell's atoms moved by up to 0.01 Å, which gained 0.01 eV, and the defect's structures were given the same moves beforehand. The valence-band top is the perfect cell's highest level, moved by r²SCAN's step from its k-point to the true top. The gap of 0.28 eV is HSE06's by our DFT code on r²SCAN's structure, plus the 0.01 eV by which relaxing widened it at the cell's k-point.", "With r²SCAN+rVV10, VASP also relaxed the states that are stable or nearly so in a larger supercell, of 96 atoms whose images lie 14.3 Å apart, and corrected them likewise. That changed their energies by +0.10 eV at +1, +0.06 eV at 0 and +0.02 eV at −1. HSE06 wasn't run in that cell, and its energies at those charges are given the same changes.", "As the Fermi level rises through the gap, the defect's charge goes from +1 to 0. (+1/0) is shallow: no deeper state of its electron was found, and a hydrogen-like model with a calculated band mass of 0.051 free-electron masses binds it by under 0.01 eV. No negative state was found to be stable in the gap (though the crossing (+1/−1) lies only 0.14 eV inside the conduction band).", "Counting from the valence-band top, the study from r²SCAN+rVV10's energies, in HSE06's gap of 0.27 eV on r²SCAN's structure, has no level in the gap.", "At a charge of +1, its 2 nearest Sn (at first 2.61 Å away) move about 0.3 Å inwards, and its 2 nearest Cd (at first 2.65 Å away) move about 0.4 Å outwards.", "The defect's own relaxation in HSE06 gained 0.02 eV at +1, 0.01 eV at 0 and 0.01 eV at −1.", "With so narrow a gap in r²SCAN the bands are far from parabolic, so the band mass is rough, and so is a shallow level's depth.", "In r²SCAN+rVV10 the crystal's bands meet or nearly do, so its step to the valence-band top is rough.", "The remaining notes are on the crystal's structure and ground state.", "The ground state's bands, in r²SCAN+rVV10, touch or overlap only slightly, and that functional can close a real gap."]}, "run_times": {"this_property": ["Our DFT code, r²SCAN single point, 2 runs (8 atoms): 5 s (75 k-points) and 12 s (432 k-points) on 4 vCPUs (AMD EPYC).", "Our DFT code, r²SCAN single point with band energies, 2 runs (8 atoms, 200 k-points): 11 s (bands at 112 k-points) and 23 s (bands at 301 k-points) on 16 vCPUs (Intel Xeon).", "Our DFT code, r²SCAN single point with band energies, 3 runs (8 atoms): from 7 s (75 k-points, bands at 4 k-points) to 15 s (200 k-points, bands at 15 k-points) on 4 vCPUs (AMD EPYC), summing to 31 s.", "Our DFT code, HSE06 single point (8 atoms, 75 k-points): 20 s on 16 vCPUs (AMD EPYC).", "Our DFT code, HSE06 single point with band energies, 3 runs (8 atoms, 75 k-points, bands at 3 k-points): 41 to 86 s each on 16 vCPUs, summing to 3.5 min.", "Our DFT code, r²SCAN DFPT permittivity and Born charges with their ground state (8 atoms, 32 k-points): 4.8 min on 4 vCPUs (AMD EPYC).", "Our DFT code, r²SCAN DFPT Γ-point phonons with their ground state (8 atoms, 32 k-points): 13 min on 4 vCPUs (AMD EPYC).", "pydefect, finite-size charge corrections, 16 runs: 1 to 3 s each on 4 vCPUs, summing to 22 s.", "Its runs, timed or not, include those on the perfect crystal, and the semilocal search for the defect's structures."]}}